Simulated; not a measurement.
{"formula": "Cs3AuGe4", "space_group": "Pmmn", "property": "Mössbauer parameters", "of": {"nucleus": "197Au"}, "method": {"name": "r²SCAN", "program": "dft", "known_error": "Those of linear gold(I) were 11 to 38% too small, and those of square-planar gold(III) up to 1.9 mm/s off, most of all where the measured one is near zero."}, "notes": ["Spin–orbit coupling is left out, which can move the gradients at and beside Au. In our tests it moved some heavy elements' by next to nothing, and Bi's in Bi₂Se₃ by over half.", "The line was fitted to shifts from −1.47 to +2.45 mm/s, so one outside that range may be further off.", "The remaining notes are on the crystal's structure and ground state.", "In an intermetallic compound, boride, carbide or silicide of a transition metal, the gap in r²SCAN can be too wide as well as too narrow.", "With spin–orbit coupling a gap in r²SCAN is usually too narrow, so it needn't be nearer the real one than the gap without."], "structure": {"origin_choice": 2, "cell": {"a": 7.268, "b": 13.158, "c": 6.162}, "sites": [["Cs", "2a", 0.25, 0.25, 0.0675], ["Cs", "4e", 0.25, 0.0159, 0.6572], ["Au", "2b", 0.25, 0.75, 0.8027], ["Ge", "4e", 0.25, 0.6461, 0.1658], ["Ge", "4f", 0.5636, 0.25, 0.564]], "relaxed_in": "r²SCAN", "starting_structure": "a measured one from the Crystallography Open Database"}, "values": {"sites": {"Au": {"isomer_shift_mm_per_s": null, "quadrupole_splitting_mm_per_s": -4.93, "Vzz_1e21_V_per_m2": -46.4, "asymmetry": 0.09, "Vzz_axis": "along c"}}}, "ground_state": {"method": "r²SCAN", "program": "dft", "energy_above_hull_meV_per_atom": 0, "magnetic_order": "none"}, "notes_on_the_results": {"notes": ["The parameters are for atoms at rest. Velocities are for the γ ray of 77.3 keV. The splitting has the sign of eQVzz, for the ground level's tabulated quadrupole moment Q of +547 mb (Stone, IAEA, INDC(NDS)-0833, 2021).", "At Au the isomer shift comes out as +3.86 mm/s.", "By Löwdin's projections in the DFT code, Au's d orbitals hold 9.63 electrons, and dxy + dx²−y² − (dxz + dyz)/2 − dz² is +0.12, with z along the axis of Vzz. These counts move charge from anions to cations, so they compare only between sites with like neighbours, and to about 0.03 electron. A positive imbalance makes Vzz more positive, but uneven p orbitals, which aren't counted, often outweigh it.", "The isomer shift is against a source in Pt, from the density at the nucleus by a straight line that is fitted to the measured shifts of 12 sites. It misses those by nearly a fifth of their range, so the shift isn't given as a value."]}, "run_times": {"this_property": ["r²SCAN single point with electric field gradients (16 atoms, 64 k-points): 60 s on 4 vCPUs (Intel Xeon).", "r²SCAN single point (16 atoms, 64 k-points): 59 s on 4 vCPUs (AMD EPYC).", "Together these used 7.9 vCPU-minutes."]}}